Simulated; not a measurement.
{"series": "On YF₃(010) with one added YF₃ unit, one Y atom takes 2 of an anionic ligand in exchange for the surface's halide", "what_changes": "the ligand", "about": "These values are gathered from the members' own records, and the series may have further members that aren't given here. A pair of members is compared in the methods that have both. The methods disagree on it if two put it in opposite orders, each by more than any stated margin, and it's otherwise too close to tell if one is within that margin. Signs are counted likewise. A percentage is null where the mean size is within the margin. Agreement between methods doesn't show that they're right.", "quantities": [{"quantity": "the energy to take up the last ligand from its acid, in eV", "methods_and_checks": ["A model of a step in thermal atomic layer etching. Materials and reagents are varied systematically, so this pair needn't be a known or workable etch. Each value is the energy of its equation's right side less the left, so a large positive one is a very unfavourable step. What isn't in square brackets is a gas. Each gas is the one written molecule, though some would condense or form dimers, as those of Al and Ga do strongly. Plane-wave PAW DFT, with no zero-point terms. Learned potentials proposed the structures, r²SCAN+rVV10 converged them, and any other method is a single point on those. RPBE has no dispersion term, so can put a state that dispersion binds, as it does a large adsorbed molecule, far too high. This sort missed our check against the temperatures at which chlorosilanes and TiCl₄ begin to etch fluoride powders, which tests only an order. Over 17 cases, the energy of an atom's whole removal from one flat face in r²SCAN+rVV10 put 28 of 38 like pairs (74%) in the measured order, where the mark was 75% and chance gives 50%. Those cases rest on seven slabs, and no other ligand or sort of surface was tested. With two or more ligands on the atom, one search alone can miss a far lower form. "], "members": [{"member": "CH₃", "note": "[Y with 1 CH₃] + CH₄ → [Y with 2 CH₃] + HF. With 2 CH₃, a form with a ligand on a neighbouring atom may lie lower.", "r²SCAN+rVV10": 3.06, "HSE06-D3(BJ)": 2.9, "rev-vdW-DF2": 2.98, "RPBE": 3.18, "ωB97M-V": 3.0}, {"member": "Cl", "note": "[Y with 1 Cl] + HCl → [Y with 2 Cl] + HF.", "r²SCAN+rVV10": 0.33, "HSE06-D3(BJ)": 0.21, "rev-vdW-DF2": 0.36, "RPBE": 0.52, "ωB97M-V": 0.31}, {"member": "acac", "note": "[Y with 1 acac] + Hacac → [Y with 2 acac] + HF. acac is acetylacetonate.", "r²SCAN+rVV10": -0.06, "HSE06-D3(BJ)": -0.13, "rev-vdW-DF2": 0.08, "RPBE": 1.09, "ωB97M-V": -0.23}, {"member": "hfac", "note": "[Y with 1 hfac] + Hhfac → [Y with 2 hfac] + HF. hfac is hexafluoroacetylacetonate.", "r²SCAN+rVV10": -0.24, "HSE06-D3(BJ)": -0.06, "rev-vdW-DF2": 0.02, "RPBE": 1.3, "ωB97M-V": -0.33}], "agreement": {"margin": 0.03, "all methods but RPBE": {"on_each_member's_sign": {"agree": 2, "disagree": 1, "too_close_to_tell": 1}, "on_each_pair's_order": {"agree": 5, "disagree": 1}}, "all methods": {"on_each_member's_sign": {"agree": 2, "disagree": 2}, "on_each_pair's_order": {"agree": 3, "disagree": 3}}, "HSE06-D3(BJ) against r²SCAN+rVV10": {"on_each_member's_sign": {"agree": 4, "disagree": 0}, "on_each_pair's_order": {"agree": 5, "disagree": 1}, "mean_difference": -0.0425, "mean_absolute_difference_as_percent_of_the_mean_size": 14.4, "mean_absolute_difference_in_changes_between_members_as_percent_of_their_mean_size": 10.4}, "rev-vdW-DF2 against r²SCAN+rVV10": {"on_each_member's_sign": {"agree": 2, "disagree": 1, "too_close_to_tell": 1}, "on_each_pair's_order": {"agree": 6, "disagree": 0}, "mean_difference": 0.0875, "mean_absolute_difference_as_percent_of_the_mean_size": 13.8, "mean_absolute_difference_in_changes_between_members_as_percent_of_their_mean_size": 11.0}, "ωB97M-V against r²SCAN+rVV10": {"on_each_member's_sign": {"agree": 4, "disagree": 0}, "on_each_pair's_order": {"agree": 6, "disagree": 0}, "mean_difference": -0.085, "mean_absolute_difference_as_percent_of_the_mean_size": 9.2, "mean_absolute_difference_in_changes_between_members_as_percent_of_their_mean_size": 4.7}, "RPBE against r²SCAN+rVV10": {"on_each_member's_sign": {"agree": 2, "disagree": 2}, "on_each_pair's_order": {"agree": 3, "disagree": 3}, "mean_difference": 0.75, "mean_absolute_difference_as_percent_of_the_mean_size": 81.3, "mean_absolute_difference_in_changes_between_members_as_percent_of_their_mean_size": 50.7}}}, {"quantity": "the energy for the atom to leave with its ligands, in eV", "methods_and_checks": ["A model of a step in thermal atomic layer etching. Materials and reagents are varied systematically, so this pair needn't be a known or workable etch. Each value is the energy of its equation's right side less the left, so a large positive one is a very unfavourable step. What isn't in square brackets is a gas. Each gas is the one written molecule, though some would condense or form dimers, as those of Al and Ga do strongly. Plane-wave PAW DFT, with no zero-point terms. Learned potentials proposed the structures, r²SCAN+rVV10 converged them, and any other method is a single point on those. RPBE has no dispersion term, so can put a state that dispersion binds, as it does a large adsorbed molecule, far too high. This sort missed our check against the temperatures at which chlorosilanes and TiCl₄ begin to etch fluoride powders, which tests only an order. Over 17 cases, the energy of an atom's whole removal from one flat face in r²SCAN+rVV10 put 28 of 38 like pairs (74%) in the measured order, where the mark was 75% and chance gives 50%. Those cases rest on seven slabs, and no other ligand or sort of surface was tested. With two or more ligands on the atom, one search alone can miss a far lower form. "], "members": [{"member": "CH₃", "note": "[Y with 2 CH₃] → [vacancy] + YF(CH₃)₂. With 2 CH₃, a form with a ligand on a neighbouring atom may lie lower.", "r²SCAN+rVV10": 3.13, "HSE06-D3(BJ)": 3.04, "rev-vdW-DF2": 2.64, "RPBE": 1.37, "ωB97M-V": 3.11}, {"member": "Cl", "note": "[Y with 2 Cl] → [vacancy] + YFCl₂.", "r²SCAN+rVV10": 3.17, "HSE06-D3(BJ)": 3.08, "rev-vdW-DF2": 2.7, "RPBE": 1.38, "ωB97M-V": 3.12}, {"member": "acac", "note": "[Y with 2 acac] → [vacancy] + YF(acac)₂.", "r²SCAN+rVV10": 2.81, "HSE06-D3(BJ)": 2.67, "rev-vdW-DF2": 2.2, "RPBE": 0.05, "ωB97M-V": 2.84}, {"member": "hfac", "note": "[Y with 2 hfac] → [vacancy] + YF(hfac)₂.", "r²SCAN+rVV10": 2.91, "HSE06-D3(BJ)": 2.53, "rev-vdW-DF2": 2.17, "RPBE": -0.26, "ωB97M-V": 2.9}], "agreement": {"margin": 0.03, "all methods but RPBE": {"on_each_member's_sign": {"agree": 4, "disagree": 0}, "on_each_pair's_order": {"agree": 4, "disagree": 1, "too_close_to_tell": 1}}, "all methods": {"on_each_member's_sign": {"agree": 3, "disagree": 1}, "on_each_pair's_order": {"agree": 4, "disagree": 1, "too_close_to_tell": 1}}, "HSE06-D3(BJ) against r²SCAN+rVV10": {"on_each_member's_sign": {"agree": 4, "disagree": 0}, "on_each_pair's_order": {"agree": 5, "disagree": 1}, "mean_difference": -0.175, "mean_absolute_difference_as_percent_of_the_mean_size": 5.8, "mean_absolute_difference_in_changes_between_members_as_percent_of_their_mean_size": 70.8}, "rev-vdW-DF2 against r²SCAN+rVV10": {"on_each_member's_sign": {"agree": 4, "disagree": 0}, "on_each_pair's_order": {"agree": 5, "disagree": 0, "too_close_to_tell": 1}, "mean_difference": -0.577, "mean_absolute_difference_as_percent_of_the_mean_size": 19.2, "mean_absolute_difference_in_changes_between_members_as_percent_of_their_mean_size": 71.5}, "ωB97M-V against r²SCAN+rVV10": {"on_each_member's_sign": {"agree": 4, "disagree": 0}, "on_each_pair's_order": {"agree": 5, "disagree": 0, "too_close_to_tell": 1}, "mean_difference": -0.0125, "mean_absolute_difference_as_percent_of_the_mean_size": 0.9, "mean_absolute_difference_in_changes_between_members_as_percent_of_their_mean_size": 19.2}, "RPBE against r²SCAN+rVV10": {"on_each_member's_sign": {"agree": 3, "disagree": 1}, "on_each_pair's_order": {"agree": 4, "disagree": 1, "too_close_to_tell": 1}, "mean_difference": -2.37, "mean_absolute_difference_as_percent_of_the_mean_size": 78.9, "mean_absolute_difference_in_changes_between_members_as_percent_of_their_mean_size": 400.0}}}, {"quantity": "the energy of the whole removal from this site, in eV", "methods_and_checks": ["A model of a step in thermal atomic layer etching. Materials and reagents are varied systematically, so this pair needn't be a known or workable etch. Each value is the energy of its equation's right side less the left, so a large positive one is a very unfavourable step. What isn't in square brackets is a gas. Each gas is the one written molecule, though some would condense or form dimers, as those of Al and Ga do strongly. Plane-wave PAW DFT, with no zero-point terms. Learned potentials proposed the structures, r²SCAN+rVV10 converged them, and any other method is a single point on those. RPBE has no dispersion term, so can put a state that dispersion binds, as it does a large adsorbed molecule, far too high. This sort missed our check against the temperatures at which chlorosilanes and TiCl₄ begin to etch fluoride powders, which tests only an order. Over 17 cases, the energy of an atom's whole removal from one flat face in r²SCAN+rVV10 put 28 of 38 like pairs (74%) in the measured order, where the mark was 75% and chance gives 50%. Those cases rest on seven slabs, and no other ligand or sort of surface was tested. With two or more ligands on the atom, one search alone can miss a far lower form. "], "members": [{"member": "CH₃", "note": "[surface] + 2 CH₄ → [vacancy] + YF(CH₃)₂ + 2 HF.", "r²SCAN+rVV10": 8.99, "HSE06-D3(BJ)": 8.6, "rev-vdW-DF2": 8.37, "RPBE": 7.25, "ωB97M-V": 8.84}, {"member": "Cl", "note": "[surface] + 2 HCl → [vacancy] + YFCl₂ + 2 HF.", "r²SCAN+rVV10": 3.53, "HSE06-D3(BJ)": 3.26, "rev-vdW-DF2": 3.17, "RPBE": 2.06, "ωB97M-V": 3.45}, {"member": "acac", "note": "[surface] + 2 Hacac → [vacancy] + YF(acac)₂ + 2 HF.", "r²SCAN+rVV10": 2.28, "HSE06-D3(BJ)": 2.06, "rev-vdW-DF2": 1.95, "RPBE": 1.17, "ωB97M-V": 2.06}, {"member": "hfac", "note": "[surface] + 2 Hhfac → [vacancy] + YF(hfac)₂ + 2 HF.", "r²SCAN+rVV10": 2.1, "HSE06-D3(BJ)": 1.91, "rev-vdW-DF2": 1.79, "RPBE": 1.01, "ωB97M-V": 1.94}], "agreement": {"margin": 0.03, "all methods but RPBE": {"on_each_member's_sign": {"agree": 4, "disagree": 0}, "on_each_pair's_order": {"agree": 6, "disagree": 0}}, "all methods": {"on_each_member's_sign": {"agree": 4, "disagree": 0}, "on_each_pair's_order": {"agree": 6, "disagree": 0}}, "HSE06-D3(BJ) against r²SCAN+rVV10": {"on_each_member's_sign": {"agree": 4, "disagree": 0}, "on_each_pair's_order": {"agree": 6, "disagree": 0}, "mean_difference": -0.268, "mean_absolute_difference_as_percent_of_the_mean_size": 6.3, "mean_absolute_difference_in_changes_between_members_as_percent_of_their_mean_size": 3.0}, "rev-vdW-DF2 against r²SCAN+rVV10": {"on_each_member's_sign": {"agree": 4, "disagree": 0}, "on_each_pair's_order": {"agree": 6, "disagree": 0}, "mean_difference": -0.405, "mean_absolute_difference_as_percent_of_the_mean_size": 9.6, "mean_absolute_difference_in_changes_between_members_as_percent_of_their_mean_size": 4.4}, "ωB97M-V against r²SCAN+rVV10": {"on_each_member's_sign": {"agree": 4, "disagree": 0}, "on_each_pair's_order": {"agree": 6, "disagree": 0}, "mean_difference": -0.152, "mean_absolute_difference_as_percent_of_the_mean_size": 3.6, "mean_absolute_difference_in_changes_between_members_as_percent_of_their_mean_size": 2.0}, "RPBE against r²SCAN+rVV10": {"on_each_member's_sign": {"agree": 4, "disagree": 0}, "on_each_pair's_order": {"agree": 6, "disagree": 0}, "mean_difference": -1.35, "mean_absolute_difference_as_percent_of_the_mean_size": 32.0, "mean_absolute_difference_in_changes_between_members_as_percent_of_their_mean_size": 10.5}}}, {"quantity": "the energy of the whole removal from the bulk crystal, in eV", "methods_and_checks": ["A model of a step in thermal atomic layer etching. Materials and reagents are varied systematically, so this pair needn't be a known or workable etch. Each value is the energy of its equation's right side less the left, so a large positive one is a very unfavourable step. What isn't in square brackets is a gas. Each gas is the one written molecule, though some would condense or form dimers, as those of Al and Ga do strongly. Plane-wave PAW DFT, with no zero-point terms. Learned potentials proposed the structures, r²SCAN+rVV10 converged them, and any other method is a single point on those. RPBE has no dispersion term, so can put a state that dispersion binds, as it does a large adsorbed molecule, far too high. This sort missed our check against the temperatures at which chlorosilanes and TiCl₄ begin to etch fluoride powders, which tests only an order. Over 17 cases, the energy of an atom's whole removal from one flat face in r²SCAN+rVV10 put 28 of 38 like pairs (74%) in the measured order, where the mark was 75% and chance gives 50%. Those cases rest on seven slabs, and no other ligand or sort of surface was tested. With two or more ligands on the atom, one search alone can miss a far lower form. "], "members": [{"member": "CH₃", "note": "[Y's share of the crystal] + 2 CH₄ → YF(CH₃)₂ + 2 HF.", "r²SCAN+rVV10": 10.31, "HSE06-D3(BJ)": 9.77, "rev-vdW-DF2": 9.49, "RPBE": 7.95, "ωB97M-V": 10.24}, {"member": "Cl", "note": "[Y's share of the crystal] + 2 HCl → YFCl₂ + 2 HF.", "r²SCAN+rVV10": 4.86, "HSE06-D3(BJ)": 4.43, "rev-vdW-DF2": 4.29, "RPBE": 2.76, "ωB97M-V": 4.85}, {"member": "acac", "note": "[Y's share of the crystal] + 2 Hacac → YF(acac)₂ + 2 HF.", "r²SCAN+rVV10": 3.6, "HSE06-D3(BJ)": 3.23, "rev-vdW-DF2": 3.07, "RPBE": 1.87, "ωB97M-V": 3.46}, {"member": "hfac", "note": "[Y's share of the crystal] + 2 Hhfac → YF(hfac)₂ + 2 HF.", "r²SCAN+rVV10": 3.42, "HSE06-D3(BJ)": 3.08, "rev-vdW-DF2": 2.91, "RPBE": 1.72, "ωB97M-V": 3.35}], "agreement": {"margin": 0.03, "all methods but RPBE": {"on_each_member's_sign": {"agree": 4, "disagree": 0}, "on_each_pair's_order": {"agree": 6, "disagree": 0}}, "all methods": {"on_each_member's_sign": {"agree": 4, "disagree": 0}, "on_each_pair's_order": {"agree": 6, "disagree": 0}}, "HSE06-D3(BJ) against r²SCAN+rVV10": {"on_each_member's_sign": {"agree": 4, "disagree": 0}, "on_each_pair's_order": {"agree": 6, "disagree": 0}, "mean_difference": -0.42, "mean_absolute_difference_as_percent_of_the_mean_size": 7.6, "mean_absolute_difference_in_changes_between_members_as_percent_of_their_mean_size": 3.0}, "rev-vdW-DF2 against r²SCAN+rVV10": {"on_each_member's_sign": {"agree": 4, "disagree": 0}, "on_each_pair's_order": {"agree": 6, "disagree": 0}, "mean_difference": -0.608, "mean_absolute_difference_as_percent_of_the_mean_size": 11.0, "mean_absolute_difference_in_changes_between_members_as_percent_of_their_mean_size": 4.4}, "ωB97M-V against r²SCAN+rVV10": {"on_each_member's_sign": {"agree": 4, "disagree": 0}, "on_each_pair's_order": {"agree": 6, "disagree": 0}, "mean_difference": -0.0725, "mean_absolute_difference_as_percent_of_the_mean_size": 1.3, "mean_absolute_difference_in_changes_between_members_as_percent_of_their_mean_size": 1.8}, "RPBE against r²SCAN+rVV10": {"on_each_member's_sign": {"agree": 4, "disagree": 0}, "on_each_pair's_order": {"agree": 6, "disagree": 0}, "mean_difference": -1.97, "mean_absolute_difference_as_percent_of_the_mean_size": 35.6, "mean_absolute_difference_in_changes_between_members_as_percent_of_their_mean_size": 10.7}}}]}